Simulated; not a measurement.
{"formula": "CaTiO3", "space_group": "R-3c", "property": "lattice thermal conductivity", "of": {"temperature_K": 300}, "method": {"name": "harmonic phonons by finite displacements in r²SCAN", "program": "Our DFT code for the forces and phonopy 4.13 for the interpolation, with our own scripts for the force constants and sums", "known_error": "In our tests of r²SCAN, 11 of 136 crystals with a measured structure had an imaginary mode, and in 7 crystals whose lowest mode was at 20i to 73i cm⁻¹, VASP's lay within 9 cm⁻¹ of it."}, "notes": ["The remaining notes are on the crystal's structure and ground state.", "The gap in r²SCAN is typically 20 to 30% too narrow, by our tests."], "caution": "Some of these results are doubtful; see the notes after them.", "values": {"conductivity_W_per_m_K": null}, "structure": {"cell": {"a": 5.427, "c": 13.179}, "sites": [["Ca", "6a", 0, 0, 0.25], ["Ti", "6b", 0, 0, 0], ["O", "18e", 0.431, 0, 0.25]], "relaxed_in": "r²SCAN", "starting_structure": "a calculated one from the Open Quantum Materials Database"}, "ground_state": {"method": "r²SCAN", "program": "our DFT code", "energy_above_hull_meV_per_atom": 14, "magnetic_order": "none"}, "notes_on_the_results": {"notes": ["No conductivity was calculated, since the Boltzmann equation needs every phonon to be real.", "There are imaginary modes at 1 of the 4 wavevectors that were calculated. The lowest calculated mode is 122i cm⁻¹ at Γ. It has 63% of its kinetic energy on O and 27% on Ca, and moves the atoms mostly along c. O moves furthest. So the crystal would distort at 0 K, unless zero-point motion prevents it. Heat can make such a structure stable, which harmonic phonons can't show.", "The remaining notes are on the crystal's structure and ground state.", "The crystal lies 14 meV per atom above another structure of this formula, a measured one (COD 1567488) in space group Pnma."]}, "run_times": {"this_property": ["Our DFT code, r²SCAN single point, 30 runs: from 8 s (10 atoms, 128 k-points) to 30 s (20 atoms, 64 k-points) on 4 vCPUs (AMD EPYC), summing to 11 min.", "Our DFT code, r²SCAN DFPT permittivity and Born charges with their ground state (10 atoms, 5×5×5 k-mesh, further k-points of its own for the field's response): 16 s on 16 vCPUs (AMD EPYC).", "phonopy, phonon spectrum and thermal properties from given force constants (10 atoms): 2 s on 4 vCPUs (AMD EPYC).", "phonopy, phonon density of states from given force constants (10 atoms): 2 s on 4 vCPUs (AMD EPYC).", "Together these used 49 vCPU-minutes."]}}